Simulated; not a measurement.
{"formula": "CsBO2", "space_group": "R-3c", "property": "effective masses", "method": {"name": "r²SCAN without spin–orbit coupling or phonons, as the bare bands' conductivity masses, averaged over each edge's carriers at 300 K", "program": "The DFT code and BoltzTraP2 26.3.1", "known_error": "We have no test on bands as narrow as its holes', whose masses depend strongly on the functional, and whose real carriers often hop as small polarons, while in our tests the electrons' masses of 12 semiconductors were 8% off HSE06's."}, "notes": ["A carrier's mass is the harmonic mean over directions.", "The distance to the next band is the least at one k-point, among the states within 0.1 eV of the edge.", "Coordinates of k are in the reciprocal axes of the conventional cell.", "The remaining notes are on the crystal's structure and ground state.", "The gap in r²SCAN is typically 20 to 30% too narrow, by our tests."], "structure": {"cell": {"a": 13.704, "c": 8.364}, "sites": [["Cs", "18e", 0.4407, 0, 0.25], ["B", "18e", 0.1056, 0, 0.25], ["O", "18e", 0.2017, 0, 0.25], ["O", "18e", 0.8992, 0, 0.25]], "relaxed_in": "r²SCAN", "starting_structure": "a measured one from the Crystallography Open Database"}, "values": {"electron_mass_mₑ": 0.54, "electron_masses_by_direction_mₑ": {"in the ab plane": 0.61, "along c": 0.44}, "electron_density_of_states_mass_mₑ": 0.54, "effective_density_of_conduction_states_at_300_K_per_cm3": 9.9e+18, "conduction_bottom_at": "Γ", "distance_to_the_next_conduction_band_eV": 1.51, "hole_mass_mₑ": 13, "hole_masses_by_direction_mₑ": {"in the ab plane": 13, "along c": 12}, "hole_density_of_states_mass_mₑ": 13, "effective_density_of_valence_states_at_300_K_per_cm3": 1.1e+21, "valence_top_at": "zone-boundary point k = (0, 1, 0.5)", "distance_to_the_next_valence_band_eV": 0.0}, "ground_state": {"method": "r²SCAN", "program": "dft", "energy_above_hull_meV_per_atom": 0, "magnetic_order": "none"}, "notes_on_the_results": {"notes": ["Two bands meet at the valence top."]}, "run_times": {"this_property": ["r²SCAN single point with band energies, 5 runs (24 atoms, 3×3×3 k-mesh): from 5 s (bands at 19 k-points) to 33 s (bands at 320 k-points) on 16 vCPUs (AMD EPYC), summing to 91 s.", "r²SCAN single point with band energies, 2 runs (24 atoms, 3×3×3 k-mesh): 10 s (bands at 1 k-point) and 13 s (bands at 3 k-points) on 4 vCPUs (AMD EPYC).", "BoltzTraP2, band interpolation and Boltzmann transport (24 atoms, 3 bands, 185 irreducible k-points): 5 s on 4 vCPUs (AMD EPYC).", "Together these used 26 vCPU-minutes."]}}